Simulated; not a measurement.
{"formula": "Ce3AlN", "space_group": "Pm-3m", "property": "a calculation that gave no result", "of": {"calculation": "magnetocrystalline anisotropy", "settings": {"functional": "r2SCAN", "self-consistent": false}}, "method": {"name": "magnetocrystalline anisotropy, for the crystal as relaxed in r²SCAN", "program": "dft"}, "notes": ["The remaining notes are on the crystal's structure and ground state.", "r²SCAN leaves the 4f electron of trivalent Ce at the Fermi level, which can make an insulator a metal. A partly filled 4f shell has several states in r²SCAN, and a calculation can end in one that is up to 0.1 eV per atom above the lowest.", "r²SCAN can give a metal moments that are too large, or that the real one lacks, and can choose the wrong order."], "caution": "The crystal's structure or ground state is in some doubt; see the notes after the results.", "structure": {"cell": {"a": 4.912}, "sites": [["Ce", "3c", 0, 0.5, 0.5], ["Al", "1a", 0, 0, 0], ["N", "1b", 0.5, 0.5, 0.5]], "relaxed_in": "r²SCAN", "starting_structure": "a calculated one from the Materials Project"}, "ground_state": {"method": "r²SCAN", "program": "dft", "energy_above_hull_meV_per_atom": 0, "magnetic_order": "ferromagnetic", "kind_of_order_is_decided_in_this_method": false}, "notes_on_the_results": {"notes": ["No orbital moments are given, since the spins' response to spin–orbit coupling could not be solved. By its cubic symmetry the crystal has no anisotropy of second order.", "The remaining notes are on the crystal's structure and ground state.", "The magnetic order is undecided, since the lowest states are too close to rank with confidence."]}, "run_times": {"this_calculation": ["r²SCAN single point with force-theorem magnetic anisotropy, stopped by an error (5 atoms, 500 k-points, spin-polarised): 17 s on 16 vCPUs (AMD EPYC)."]}}